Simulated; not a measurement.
{"formula": "C15H17ClCuN2O2", "space_group": "P-1", "property": "orbital make-up of the electronic states", "method": {"name": "r²SCAN+rVV10, with Löwdin's projections of the states", "program": "our DFT code", "known_error": "In our tests on 61 crystals, our DFT code and VASP agreed within 0.05 eV on a centre and 1 point on a share nine times in ten, but another choice of orbitals often changes a share by 10 to 60% of itself, and typically moves a centre by 0.1 eV, or by 0.3 for an early metal's d and 0.7 for a metal's p."}, "notes": ["Our DFT code projects the states on free atoms' orbitals, made orthogonal by Löwdin's method, and our own script averages over energy, so counts and shares are approximate.", "A shell's centre is the mean energy of the middle 80% of its filled states, over all its element's atoms, and its marks are the means around their 10% and 90% points. Its count includes its share of the bonds, so a formally empty shell has one too.", "What a shell has below the lowest energy that is counted, as in the 2s bands of N, O and F, is left out, so its count can be short.", "Energies are from the valence-band top, and states are counted down to −12 eV. A shell may have gaps between its marks, so its centre is a mean and needn't be a level. Weight in a distant band can pull a mark far out, and the centre too.", "The shares of the highest filled and the lowest empty state are means over any states that are degenerate with them. Those within 0.3 eV can differ, since a flatter band nearby can outweigh that state.", "The rest of the states lies in shells that aren't named, such as most elements' outer s, or in no orbital, as between the atoms. Most metals' empty p shells aren't projected on, so their neighbours' counts and shares take in part of that weight.", "The remaining notes are on the crystal's structure and ground state.", "r²SCAN binds monovalent Cu in oxides too weakly against divalent Cu and the metal, by about 0.1 eV for each Cu atom in our test against measurement. So it makes Cu₂O unstable against CuO and Cu, though the real one is stable. r²SCAN binds monovalent Cu in halides too weakly against divalent Cu and the metal, by 0.3 to 0.5 eV for each Cu atom in our tests against measurement. So it makes the real CuCl, CuBr and CuI unstable, and halides with less Cu too stable.", "Without a U, the gap in r²SCAN+rVV10 of a compound with moments on an open d shell can be several times too narrow.", "r²SCAN+rVV10 can choose the wrong magnetic order, or give one to a crystal that really has none."], "caution": "The crystal's structure or ground state is in some doubt; see the notes after the results.", "values": {"filled_shells": {"N 2p": {"electrons_per_atom": 3.6, "centre_eV": -5.36, "lower_mark_eV": -9.8, "upper_mark_eV": -1.8}, "H 1s": {"electrons_per_atom": 0.6, "centre_eV": -5.78, "lower_mark_eV": -9.5, "upper_mark_eV": -2.8}, "Cu 3d": {"electrons_per_atom": 9.3, "centre_eV": -2.57, "lower_mark_eV": -4.6, "upper_mark_eV": -1.2}, "C 2p": {"electrons_per_atom": 2.8, "centre_eV": -5.41, "lower_mark_eV": -9.5, "upper_mark_eV": -1.9}, "O 2p": {"electrons_per_atom": 4.6, "centre_eV": -3.99, "lower_mark_eV": -7.8, "upper_mark_eV": -1.0}, "Cl 3p": {"electrons_per_atom": 5.7, "centre_eV": -1.96, "lower_mark_eV": -3.6, "upper_mark_eV": -1.2}}, "shares_within_0.3_eV_of_the_valence_band_top_percent": {"C 2p": 37, "O 2p": 20, "Cu 3d": 16, "N 2p": 11, "Cl 3p": 8, "H 1s": 4, "the rest": 5}, "shares_within_0.3_eV_of_the_conduction_band_bottom_percent": {"Cu 3d": 53, "N 2p": 14, "Cl 3p": 9, "O 2p": 9, "C 2p": 4, "H 1s": 3, "the rest": 9}, "shares_of_the_highest_filled_state_percent": {"C 2p": 65, "O 2p": 23, "H 1s": 3, "Cu 3d": 3, "N 2p": 3, "Cl 3p": 1, "the rest": 1}, "shares_of_the_lowest_empty_state_percent": {"Cu 3d": 54, "N 2p": 13, "Cl 3p": 9, "O 2p": 9, "C 2p": 3, "H 1s": 3, "the rest": 9}}, "structure": {"cell": {"a": 7.039, "b": 8.918, "c": 11.661, "alpha": 101.93, "beta": 101.07, "gamma": 92.8}, "sites": [["N", "2i", 0.1163, 0.3531, 0.2473], ["N", "2i", 0.1943, 0.3565, 0.0385], ["H", "2i", 0.0422, 0.2631, 0.5019], ["H", "2i", 0.0086, 0.155, -0.0023], ["H", "2i", 0.084, -0.001, 0.3854], ["H", "2i", 0.0736, 0.4861, 0.404], ["H", "2i", 0.14, 0.9699, 0.1806], ["H", "2i", 0.2514, 0.2616, 0.8734], ["H", "2i", 0.2587, 0.1273, 0.0325], ["H", "2i", 0.2809, -0.0226, 0.6085], ["H", "2i", 0.2897, 0.6291, 0.5634], ["H", "2i", 0.3318, 0.3837, 0.7363], ["H", "2i", 0.3526, 0.8971, 1], ["H", "2i", 0.418, 0.8757, 0.7981], ["H", "2i", 0.3892, 0.1528, 0.5889], ["H", "2i", 0.4369, 0.8198, 0.2105], ["H", "2i", 0.4678, 0.5016, 0.5941], ["H", "2i", 0.4699, 0.2972, 0.3749], ["H", "2i", 0.5326, -0.0015, 0.608], ["Cu", "2i", 0.1798, 0.5234, 0.17], ["C", "2i", 0.0692, 0.2453, 0.4117], ["C", "2i", 0.0901, 0.0996, 0.3472], ["C", "2i", 0.0842, 0.369, 0.3586], ["C", "2i", 0.1208, 0.0826, 0.2315], ["C", "2i", 0.13, 0.212, 0.1831], ["C", "2i", 0.1486, 0.2036, 0.0564], ["C", "2i", 0.2431, 0.3672, 0.9389], ["C", "2i", 0.2895, 0.508, 0.906], ["C", "2i", 0.2938, 0.655, 0.9835], ["C", "2i", 0.3355, 0.498, 0.7923], ["C", "2i", 0.3443, 0.785, 0.9403], ["C", "2i", 0.3803, 0.6267, 0.7505], ["C", "2i", 0.3829, 0.7714, 0.8272], ["C", "2i", 0.4112, 0.0583, 0.6357], ["C", "2i", 0.4193, 0.6138, 0.6272], ["O", "2i", 0.254, 0.6767, 0.0904], ["O", "2i", 0.4438, 0.1112, 0.7619], ["Cl", "2i", 0.1674, 0.7141, 0.3272]], "relaxed_in": "r²SCAN+rVV10", "starting_structure": "a measured one from the Crystallography Open Database"}, "ground_state": {"method": "r²SCAN+rVV10", "program": "our DFT code", "energy_above_hull_meV_per_atom": 193, "magnetic_order": "antiferromagnetic", "kind_of_order_is_decided_in_this_method": false}, "notes_on_the_results": {"notes": ["The remaining notes are on the crystal's structure and ground state.", "Its volume ends 8% smaller than in the measured structure from which it began. The calculation leaves out thermal and zero-point expansion.", "The magnetic order is undecided, since the lowest states are too close to rank with confidence."]}, "run_times": {"this_property": ["Our DFT code, r²SCAN+rVV10 single point with density of states (76 atoms, 36 k-points, 280-point k-mesh for the density of states, spin-polarised): 14 min on 16 vCPUs (AMD EPYC)."]}}